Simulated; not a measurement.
{"formula": "Sr2YTaO6", "space_group": "P2_1/c", "property": "quasiparticle band gap", "method": {"name": "G₀W₀ from r²SCAN, without phonons or spin–orbit coupling, but for the values that name the coupling", "program": "dft", "known_error": "In our tests on 47 oxides of early transition metals, G₀W₀ from r²SCAN was nearly always too wide: by 0.3 eV on average against ten band gaps, and by 1.2 against 37 edges of absorption. With Ti, V or Cr that is probably partly because our basis is incomplete."}, "notes": ["For the gap with spin–orbit coupling, each band edge is moved as the coupling moves it in r²SCAN.", "Excitons absorb light below this gap: by some tens of meV in a covalent semiconductor, by up to several tenths of an eV in an oxide, and by 1 to 4 eV where molecular ions or separate groups, such as NO₂⁻ or VO₄³⁻, hold them.", "The DFT code gives the quasiparticle levels, and our own scripts extrapolate them in plane waves and k-points and interpolate them onto a denser mesh of k-points.", "Coordinates of k are in the reciprocal axes of the conventional cell."], "caution": "Some of these results are doubtful; see the notes after them.", "values": {"band_gap_eV": 6.15, "gap_type": "indirect, but nearly direct", "valence_top_at": "near k = (0.16, 0, −0.08)", "conduction_bottom_at": "Γ", "least_direct_gap_eV": 6.18, "least_direct_gap_at": "Γ", "numerical_error_eV": 0.08, "quasiparticle_weight_at_valence_top": 0.77, "quasiparticle_weight_at_conduction_bottom": 0.82, "gap_between_the_same_states_in_r²SCAN_eV": 4.43, "gap_between_the_same_states_with_bare_exchange_eV": 14.6, "band_gap_with_spin_orbit_eV": 6.1, "least_direct_gap_with_spin_orbit_eV": 6.13}, "measured": ["Measured: band gap 4.7 eV (powder, diffuse reflectance).", "Measured: optical gap 4.7 eV (at room temperature, from the onset of optical absorption)."], "structure": {"cell": {"a": 5.808, "b": 5.883, "c": 10.069, "beta": 125.03}, "sites": [["Sr", "4e", 0.258, 0.0362, 0.7497], ["Y", "2a", 0, 0, 0], ["Ta", "2d", 0.5, 0, 0.5], ["O", "4e", 0.1848, 0.0237, 0.2655], ["O", "4e", 0.2678, 0.6973, 0.041], ["O", "4e", 0.3502, 0.226, 0.0447]], "relaxed_in": "r²SCAN", "starting_structure": "a measured one from the Crystallography Open Database"}, "ground_state": {"method": "r²SCAN", "program": "dft", "energy_above_hull_meV_per_atom": 0, "band_gap_eV": 4.43, "band_gap_with_spin_orbit_eV": 4.38, "magnetic_order": "none"}, "notes_on_the_results": {"notes": ["Those differ slightly, which adds to the error of any difference between the runs, and can by itself fail a check.", "At their nearest, the two edges' k-points lie 0.19 Å⁻¹ apart.", "Other k-points, in another valley or along a flat band, lie so near an edge in energy that whether the gap is direct is too close to tell. Taken at face value, the valence band is 0.02 eV lower at the zone-boundary point k = (0.5, 0.5, −0.5) than at a point near k = (0.16, 0, −0.08).", "On 24 k-points, with the screening and the empty bands cut off at 100 eV, G₀W₀'s gap is an unconverged 5.76 eV. Extrapolating the mesh, from 8 and 24 points, changes that by +0.01 eV. Extrapolating the basis, by runs with harder PAW files and cutoffs of up to 260 eV on a coarser mesh, and by a remainder that is fitted to higher cutoffs in small cells, changes it by +0.38 eV. An edge lies between the mesh's points, where the correction is interpolated. The numerical error is about ±0.08 eV, mostly from the basis."]}, "run_times": {"this_property": ["G₀W₀@r²SCAN quasiparticle energies with their ground state, 2 runs (20 atoms, 720 bands, 100 eV screening cutoff): 13 s (2 k-points) and 48 s (8 k-points) on 4 vCPUs (AMD EPYC).", "G₀W₀@r²SCAN quasiparticle energies with their ground state (20 atoms, 24 k-points, 720 bands, 100 eV screening cutoff): 45 s on 16 vCPUs (AMD EPYC).", "G₀W₀@r²SCAN quasiparticle energies with their ground state, 2 runs (20 atoms, 2 k-points): 3.9 min (782 bands, 105 eV screening cutoff) and 9.4 min (1,450 bands, 165 eV screening cutoff) on 4 vCPUs (AMD EPYC).", "G₀W₀@r²SCAN quasiparticle energies with their ground state (20 atoms, 2 k-points, 2,776 bands, 260 eV screening cutoff): 8.9 min on 16 vCPUs (AMD EPYC).", "r²SCAN single point with band energies, 2 runs (20 atoms, 36 k-points): 8 s (bands at 9 k-points) and 9 s (bands at 2 k-points) on 4 vCPUs (AMD EPYC).", "r²SCAN+SOC single point with band energies (20 atoms, 36 k-points, with a search for the band edges over many further k-points): 17 s on 16 vCPUs (AMD EPYC).", "Together these used 3.6 vCPU-hours."]}}